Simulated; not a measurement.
{"formula": "Cu2CdSnSe2S2", "space_group": "C2", "property": "point defect", "of": {"defect": "Cd vacancy"}, "method": {"name": "HSE06 supercell at one k-point, with the atoms held where r²SCAN left them after a search in PBEsol, and corrected for its size", "program": "VASP 6.6.1, with our DFT code for the band gap and the permittivities, our DFT code for the step to the valence-band top, and pydefect 0.10.1 for the correction", "known_error": "This sort of defect wasn't checked systematically, but donors' levels deeper than 0.1 eV were 0.3 eV from measured ones on average, and anion vacancies' 0.5 eV. Any check of this hybrid's levels against measurement, here or in the notes, used r²SCAN's step from the supercell's highest filled level to the valence-band top. None was repeated with the hybrid's own step, which is used here. That step is calculated in our DFT code, and is taken to be the same in VASP."}, "notes": ["Charges from +2 to −2 were calculated, in a supercell of 48 atoms whose images lie 10.6 Å apart. There, at one mean-value k-point, away from Γ, VASP relaxed 21 defect structures with PBEsol, and then, with r²SCAN, the best at each charge that the defect held. A relaxation stops, often at its first step in the second functional, once it is predicted to gain under 4 meV more in the first or 8 meV in the second, and that gain is counted. One that runs out of steps may have up to 50 meV left. The size correction (after Kumagai and Oba) uses a static permittivity of 12.2 to 12.8 by axis, from our DFT code's perturbation theory with r²SCAN. That functional gives this crystal a direct gap of only 0.12 eV, so the permittivity is a rough one, from a coarse k-mesh that avoids the points of high symmetry.", "At a charge of 0 or above, the vacancy's holes can bond the anions around it in many ways. So further starting structures brought those anions together, or moved one towards the empty site. The most promising new structures, if any, were also relaxed in r²SCAN, and count where it finds them clearly lower. A still lower one isn't ruled out.", "The remaining notes are on the crystal's structure and ground state.", "r²SCAN puts Cu's and Ag's filled d levels too high, so such a compound's gap is typically 0.6 to 1.1 eV too narrow, and can close."], "caution": "Some of these results are doubtful; see the notes after them.", "structure": {"cell": {"a": 12.514, "b": 5.706, "c": 5.722, "beta": 116.73}, "sites": [["Cu", "4c", 0.2497, 0, 0.7203], ["Cd", "2a", 0, 0.992, 0], ["Sn", "2b", 0, 0.5105, 0.5], ["Se", "4c", 0.143, 0.2598, 0.8858], ["S", "4c", 0.1374, 0.7453, 0.3945]], "relaxed_in": "r²SCAN", "starting_structure": "a calculated one from the Open Quantum Materials Database"}, "values": {"host_band_gap_eV": 0.86, "stable_charges": [0, -1, -2], "further_charges_may_be_stable": true, "transition_levels": [{"charges": "0/-1", "above_valence_band_eV": null, "below_conduction_band_eV": null}, {"charges": "-1/-2", "above_valence_band_eV": null, "below_conduction_band_eV": null}]}, "ground_state": {"method": "r²SCAN", "program": "our DFT code", "energy_above_hull_meV_per_atom": 16, "magnetic_order": "none"}, "notes_on_the_results": {"notes": ["VASP then ran HSE06 on three of the defect's structures and on the perfect cell, with the atoms held. Those are the states that were stable in r²SCAN or might become so, and the hybrid hasn't tested any other charge. The valence-band top is the perfect cell's highest level, moved by HSE06's own step from its k-point to the true top, and the gap of 0.9 eV is HSE06's by our DFT code. These values leave out spin–orbit coupling, which hardly changes the ground state's gap. The step from the perfect cell's highest filled level to the valence-band top is 0.17 eV, by two HSE06 runs in our DFT code on r²SCAN's structures: the perfect supercell at its one k-point, and the crystal's own cell on a k-mesh. Having only one k-point shifts that level, usually downwards through the exact exchange, and counting the step from it cancels that error.", "A carrier is widely spread in the hybrid. In so small a cell its exchange with itself and the size correction then make its level too deep, so that isn't settled. In our tests such acceptors came out 0.15 to 0.35 eV deeper than measured.", "As the Fermi level rises through the gap, the defect's charge goes from 0 to −1, then −2. (0/−1) isn't settled: at a charge of 0, a further hole may well be held like the one before it, but this method can't show by how much. (−1/−2) isn't settled, and came out 0.45 eV above the valence-band top and 0.41 eV below the conduction-band bottom. It isn't known whether the defect can turn positive.", "Counting from the valence-band top, the study from r²SCAN's energies, in the same gap, has (0/−1) at 0.11 eV; (−1/−2) shallow, about 0.18 eV from the valence-band top by a hydrogen-like model.", "At a charge of −2, its 2 nearest S (at first 2.56 Å away) move about 0.1 Å inwards, and its 2 nearest Se (at first 2.65 Å away) move about 0.2 Å inwards. At a charge of −1, with one unpaired electron and 48% of the atoms' spin on two Se and six Cu, its 2 nearest S (at first 2.56 Å away) move about 0.1 Å inwards, and its 2 nearest Se (at first 2.65 Å away) move about 0.25 Å inwards.", "At a charge of −1 a carrier has a wide orbital, which in so small a cell gains up to 0.12 eV too much by exchange with itself, so it may be bound that much less.", "These further numbers aren't settled. By HSE06's own states, at 0, −1 and −2, (0/−1) lies 0.24 eV inside the valence band. The energy of so spread a hole depends on the cell. At its one k-point, the perfect crystal's highest filled level lies 0.17 eV below the valence-band top, and the hole gains up to 0.12 eV by exchange with itself."]}, "run_times": {"this_property": ["Our DFT code, r²SCAN single point (8 atoms, 48 k-points): 10 s on 4 vCPUs (AMD EPYC).", "Our DFT code, HSE06 single point with band energies, 2 runs (8 atoms, 75 k-points): 2.0 min (bands at 1 k-point) and 2.0 min (bands at 5 k-points) on 16 vCPUs (AMD EPYC).", "Our DFT code, HSE06 single point (8 atoms, 75 k-points): 82 s on 16 vCPUs (AMD EPYC).", "Our DFT code, r²SCAN single point with band energies (8 atoms, 5×5×5 k-mesh, bands at 4 k-points): 16 s on 4 vCPUs (AMD EPYC).", "Our DFT code, r²SCAN DFPT permittivity and Born charges with their ground state (8 atoms, 48 k-points): 2.9 min on 16 vCPUs (AMD EPYC).", "Our DFT code, r²SCAN DFPT Γ-point phonons with their ground state (8 atoms, 48 k-points): 16 min on 16 vCPUs (AMD EPYC).", "pydefect, finite-size charge corrections, 16 runs: 2 s each on 4 vCPUs (AMD EPYC), summing to 32 s.", "Our DFT code, HSE06 single point of the perfect supercell for the step to the valence-band top (48 atoms, 1 k-point): 20 s on 16 vCPUs (Intel Xeon).", "Our DFT code, HSE06 single point with band edges for the step to the valence-band top (8 atoms, 125 k-points): 26 s on 16 vCPUs (Intel Xeon).", "Its runs, timed or not, include those on the perfect crystal, and the semilocal search for the defect's structures."]}}